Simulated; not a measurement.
{"formula": "KIO3", "space_group": "R3c", "property": "surface energy and band edges", "of": {"face": "(0 0 0 1)", "terminations": ["I, with 3 O at 0.85 Å beneath it as cut", "K, with 3 O at 0.45 Å beneath it as cut"]}, "method": {"name": "r²SCAN on a slab", "program": "dft"}, "notes": ["The cut breaks 17.5 K–O (3.00 to 3.44 Å) bonds per nm², for the two new faces together.", "The slab's two sides differ, so its energy and stress are their means, and any pair of numbers is in the order of the terminations.", "The slab is bare and stoichiometric. A learned potential (PET-OMat) chose its cut.", "The values leave out spin–orbit coupling.", "The remaining notes are on the crystal's structure and ground state.", "The gap in r²SCAN is typically 20 to 30% too narrow, by our tests.", "With spin–orbit coupling a gap in r²SCAN is usually too narrow, so it needn't be nearer the real one than the gap without."], "caution": "Some of these results are doubtful; see the notes after them.", "structure": {"cell": {"a": 6.295, "c": 15.536}, "sites": [["K", "6a", 0, 0, 0], ["I", "6a", 0, 0, 0.2496], ["O", "18b", 0.047, 0.4632, 0.4711]], "relaxed_in": "r²SCAN", "starting_structure": "a calculated one from the Materials Project", "slab": {"atoms": 40, "thickness_A": 20.7, "surface_cell": {"a": 6.29, "b": 6.29, "gamma": 120.0}}}, "values": {"mean_surface_energy_J_per_m2": null, "ionisation_energy_eV": null, "electron_affinity_eV": null}, "ground_state": {"method": "r²SCAN", "program": "dft", "energy_above_hull_meV_per_atom": 0, "magnetic_order": "none"}, "notes_on_the_results": {"notes": ["Those differ slightly, which adds to the error of any difference between the runs, and can by itself fail a check.", "As cut, the slab has an electric field inside, from a polar cut or from charge that passes between its sides, and it wasn't relaxed. Another termination of this face needn't have one. Such a field tilts a slab's levels, and makes its energy depend on its thickness. So its figures are unreliable, and none is given as a value."], "on_the_method": {"known_error": "None applies, since it gives no value."}}, "run_times": {"this_property": ["The learned potential PET-OMat, first guess at the structure, which DFT may not use (10 atoms): 12 s on 4 vCPUs (AMD EPYC).", "The learned potential PET-OMat, screening and relaxations of candidate slabs, 5 runs (at most 128 atoms): from 1.7 min (1 face) to 7.0 min (13 faces) on 16 vCPUs, summing to 17 min.", "r²SCAN single point, 15 runs: from 14 s (40 atoms, 16 k-points, cell with vacuum) to 17 min (100 atoms, 49 k-points, cell with vacuum) on 16 vCPUs (AMD EPYC), summing to 40 min.", "r²SCAN single point, 6 runs: from 14 s (10 atoms, 80 k-points) to 25 s (20 atoms, 40 k-points) on 4 vCPUs (AMD EPYC), summing to 1.8 min.", "r²SCAN relaxation in a fixed cell, 2 runs (6 k-points, cell with vacuum, 6 steps): 25 s (40 atoms) and 30 s (60 atoms) on 16 vCPUs (AMD EPYC).", "r²SCAN single point with band energies (60 atoms, 12 k-points, bands at 20 k-points, cell with vacuum): 86 s on 16 vCPUs (AMD EPYC).", "r²SCAN single point with band energies, 2 runs (10 atoms, bands at 1 k-point): 7 s (50 k-points) and 7 s (3×3×3 k-mesh) on 4 vCPUs (AMD EPYC).", "r²SCAN single point, 2 runs (50 atoms, cell with vacuum): 88 s (16 k-points) and 3.5 min (81 k-points) on 16 vCPUs (AMD EPYC).", "HSE06 single point (10 atoms, 3×3×3 k-mesh): 8 s on 16 vCPUs (AMD EPYC).", "Together these used 17 vCPU-hours.", "These runs were for 6 cuts of its faces together."]}}